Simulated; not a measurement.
{"subject": "Segregation of S in place of Si to the coincidence interface of tetragonal MoSi2(110) with TiN(001)", "series": ["Guests in place of Si at the coincidence interface of tetragonal MoSi2(110) with TiN(001), in which the guest changes", "S in place of Si at the interfaces of MoSi2 (C11b), in which the other material or the faces that meet changes"], "method": "Plane-wave PAW r²SCAN, at a cutoff of 510 eV, with no spin–orbit coupling, zero-point energy or entropy. The periodic cell has 204 sites and one guest for every 1.06 nm² of the interface, 9.0 Å from its images. Its size is fixed, and its second interface, whose atoms are held, is 13.7 Å away across the MoSi2. The learned potential PET-MAD proposed forms at the interface from 59 starts. r²SCAN relaxed 7 of those forms, mostly the likeliest to be lowest. The perfect crystal, in a cell of 81 sites, was searched likewise. Throughout, the perfect crystal included, the guest replaces one Si atom. It may prefer another sort of site, which isn't compared here. A guest beside a vacancy wasn't tried, and a large one may lie lower there. Nor was it tried on the sites of the TiN or inside that, where it may lie lower. Relaxations ran to 0.015 eV/Å, looser than the program's default, on 4 k-points with a Gaussian smearing of 0.25 eV. Each energy is a single point on 22 k-points, at a smearing of 0.15 eV, with a search for lower electronic states, extrapolated to no smearing. In those the program solves a few k-points and interpolates to the rest, which isn't its default, and the search's trials take a coarser mesh. The other cells' meshes are about as dense. The other methods are such single points on r²SCAN's lowest structures, scaled to their own volume of MoSi2: PBEsol (480 eV, lengths × 0.9978) and RPBE (480 eV, lengths × 1.0101). Neighbours are an element's atoms up to 1.25 times as far as its nearest. A segregation energy is a form's energy less that of the guest's lowest form in the perfect crystal, so a negative one means that the interface binds it. The perfect crystal's lowest form was also relaxed in r²SCAN in a cell of 432 sites. That changes its lowest energy by -0.15 eV in r²SCAN, -0.11 eV in PBEsol and -0.08 eV in RPBE, and the segregation energies count from there. Whether the guest would dissolve or precipitate isn't tested.", "known_errors": "In our tests on 6 cases at interfaces, twice the area moved the lowest segregation energy by 0.04 eV on average (8% of the mean size, and at most 0.11 eV), and the change in the work of separation by 0.07 eV on average (8% of the mean size, and at most 0.18 eV). Harder searches on other potentials found a form over 0.05 eV lower, in the bulk or at the interface, in none of 20 random cases, and on the faces in 4 of 20. None of those tests had a compound wire or SiO2. In MoSi2 and WSi2 a defect's energy can converge slowly with the cell's size. So a weak binding's sign may differ at a lower coverage. ", "lab_check": "Too few measurements could be compared to pass or fail our segregation energies at interfaces. Against the only one, a loosely measured enthalpy at Al's interface with Al₂O₃, r²SCAN bound the guest too weakly, by 57% of the measured size.", "clean_interface": {"method": "r²SCAN", "surface_cells_of_wire_and_partner": [6, 12], "angle_between_their_shortest_lattice_vectors_deg": 1.7, "wire_strain_percent": 0, "partner_principal_strains_percent": [2.7, -3.8], "wire_thickness_A": 13.7, "partner_thickness_A": 9.2, "wire_atoms_in_a_full_layer": 18, "wire_atoms_added_at_the_interface": 0, "wires_outer_layers": [{"atoms": 18, "spacing_from_the_partners_first_layer_A": 2.57}], "pairs_across_the_interface": {"Mo-N": {"shortest_A": 2.45, "within_2.7_A": {"pairs_per_nm2": 3.8, "mean_A": 2.54}}, "Mo-Ti": {"shortest_A": 2.78, "within_3.77_A": {"pairs_per_nm2": 16.9, "mean_A": 3.21}}, "Si-N": {"shortest_A": 2.71}, "Si-Ti": {"shortest_A": 2.65, "within_3.25_A": {"pairs_per_nm2": 18.8, "mean_A": 2.9}}}, "work_of_separation_J_m2": 1.18, "work_of_parting_one_layer_within_the_wire_J_m2": 3.23, "found_by": "learned potentials' searches over translations and the number of the wire's formula units, with the lowest forms relaxed in r²SCAN. The orientation and termination were chosen, and the interface was kept sharp."}, "in_the_perfect_crystal": [{"form": "in place of Si", "r²SCAN": {"site_without_the_guest": {"neighbours": "9 Si at a mean 2.88 Å and 5 Mo at a mean 2.60 Å", "Voronoi_volume_A3": 13.4}, "guest_to_neighbours_A": {"Mo": [2.54, 2.54, 2.54, 2.54, 2.64], "Si": [2.62, 2.72, 2.72, 2.72, 2.72, 3.22, 3.22, 3.22, 3.22]}, "guest_Voronoi_volume_A3": 13.6, "largest_move_of_the_host_A": 0.09, "guest_Bader_charge_e": -0.89}}], "at_the_interface": [{"form": "in place of Si, 1.4 Å from the plane", "such_places_per_nm2": 1.88, "r²SCAN": {"site_without_the_guest": {"neighbours": "4 Mo at a mean 2.55 Å, 5 Si at a mean 2.69 Å, 1 Ti at a mean 2.65 Å and 4 N at a mean 3.44 Å", "Voronoi_volume_A3": 13.7}, "guest_to_neighbours_A": {"Mo": [2.47, 2.57, 2.57, 2.64], "Ti": [2.55], "Si": [2.6, 2.64, 2.73, 2.87, 3.2], "N": [3.19, 3.2, 3.28, 3.52]}, "guest_Voronoi_volume_A3": 14.3, "largest_move_of_the_host_A": 0.12, "guest_Bader_charge_e": -0.98, "segregation_energy_eV": -1.58}}, {"form": "in place of Si, 1.2 Å from the plane (the roomiest site)", "such_places_per_nm2": 1.88, "r²SCAN": {"site_without_the_guest": {"neighbours": "5 Si at a mean 2.73 Å, 4 Mo at a mean 2.64 Å, 2 Ti at a mean 2.93 Å and 3 N at a mean 3.30 Å", "Voronoi_volume_A3": 14.2}, "guest_to_neighbours_A": {"Ti": [2.48], "Mo": [2.58, 2.58, 2.63, 2.97], "Si": [2.69, 2.71, 2.74, 2.85], "N": [2.8, 3.12, 3.4]}, "guest_Voronoi_volume_A3": 14.8, "largest_move_of_the_host_A": 0.15, "guest_Bader_charge_e": -0.94, "segregation_energy_eV": -1.32}}, {"form": "in place of Si, 1.3 Å from the plane", "such_places_per_nm2": 1.88, "r²SCAN": {"site_without_the_guest": {"neighbours": "6 Si at a mean 2.78 Å, 4 Mo at a mean 2.59 Å, 2 Ti at a mean 3.02 Å and 2 N at a mean 3.12 Å", "Voronoi_volume_A3": 14.0}, "guest_to_neighbours_A": {"Mo": [2.51, 2.58, 2.59, 2.62], "Si": [2.62, 2.65, 2.74, 2.82, 3.21, 3.22], "Ti": [2.8, 3.22], "N": [2.88, 3.24, 3.6]}, "guest_Voronoi_volume_A3": 14.4, "largest_move_of_the_host_A": 0.13, "guest_Bader_charge_e": -0.91, "segregation_energy_eV": -1.24}}, {"form": "in place of Si, 1.3 Å from the plane", "such_places_per_nm2": 1.88, "r²SCAN": {"site_without_the_guest": {"neighbours": "4 Mo at a mean 2.58 Å, 6 Si at a mean 2.80 Å, 1 N at a mean 2.74 Å and 3 Ti at a mean 3.19 Å", "Voronoi_volume_A3": 13.9}, "guest_to_neighbours_A": {"Mo": [2.5, 2.56, 2.57, 2.64], "Ti": [2.56], "Si": [2.65, 2.68, 2.7, 2.8, 3.18, 3.24], "N": [2.78]}, "guest_Voronoi_volume_A3": 14.0, "largest_move_of_the_host_A": 0.15, "guest_Bader_charge_e": -0.92, "segregation_energy_eV": -1.24}}, {"form": "in place of Si, 1.3 Å from the plane", "such_places_per_nm2": 1.88, "r²SCAN": {"site_without_the_guest": {"neighbours": "4 Si at a mean 2.62 Å, 4 Mo at a mean 2.61 Å, 2 Ti at a mean 2.79 Å and 2 N at a mean 3.02 Å", "Voronoi_volume_A3": 13.6}, "guest_to_neighbours_A": {"Ti": [2.47, 3.04], "Mo": [2.56, 2.6, 2.62, 2.69], "Si": [2.57, 2.62, 2.77, 2.85], "N": [2.91, 3.06]}, "guest_Voronoi_volume_A3": 14.0, "largest_move_of_the_host_A": 0.23, "guest_Bader_charge_e": -0.96, "segregation_energy_eV": -1.04}}, {"form": "in place of Si, 1.2 Å from the plane", "such_places_per_nm2": 1.88, "r²SCAN": {"site_without_the_guest": {"neighbours": "4 Si at a mean 2.59 Å, 4 Mo at a mean 2.66 Å, 1 N at a mean 2.71 Å and 3 Ti at a mean 3.23 Å", "Voronoi_volume_A3": 14.2}, "guest_to_neighbours_A": {"Mo": [2.56, 2.57, 2.61, 2.68], "Si": [2.66, 2.66, 2.7, 2.79, 3.24, 3.28], "Ti": [2.76, 3.37], "N": [2.84, 3.37]}, "guest_Voronoi_volume_A3": 14.7, "largest_move_of_the_host_A": 0.31, "guest_Bader_charge_e": -0.89, "segregation_energy_eV": -1.02}}, {"form": "in place of Si, 3.5 Å from the plane (the tightest site)", "such_places_per_nm2": 1.88, "r²SCAN": {"site_without_the_guest": {"neighbours": "5 Mo at a mean 2.59 Å and 8 Si at a mean 2.81 Å", "Voronoi_volume_A3": 13.2}, "guest_to_neighbours_A": {"Mo": [2.39, 2.5, 2.51, 2.62, 2.65], "Si": [2.64, 2.68, 2.7, 2.75, 2.78, 3.13, 3.16, 3.24, 3.3]}, "guest_Voronoi_volume_A3": 13.4, "largest_move_of_the_host_A": 0.2, "guest_Bader_charge_e": -0.89, "segregation_energy_eV": -0.41}}], "lowest_form": {"segregation_energy_eV": {"r²SCAN": -1.58, "PBEsol": -1.38, "RPBE": -1.46}, "agreement": "The methods agree on the sign. In r²SCAN, PBEsol and RPBE the interface binds the guest. They span 0.20 eV, or 13% of the largest."}, "cohesion": {"method": "The cell is parted between its two materials by 13 Å of vacuum, with a dipole correction, and relaxed. The change in the work of separation is the guest's energy on the faces less that in its lowest form at the interface (Rice and Wang's measure), so a positive one strengthens it and a negative one embrittles it. This is ideal brittle parting, with no plasticity, and it matters only as far as the guest gathers there. r²SCAN relaxed 2 of the potential's forms on the faces. The two materials stay joined at the cell's second interface.", "lab_check": "This sort missed its lab check, of the sign of a guest's effect on adhesion. With the guest in the lowest form that counted on either face, r²SCAN (in some cases r²SCAN+rVV10) had the right sign in 12 of 13 cases where it lowers a measured adhesion, and in 6 of 11 where it raises one (3 of 11 before we found values on oxides' faces unsound, and stopped counting them). With the guest kept on the wire's face those were 9 of 13 and 9 of 11. Most of the measurements are loose, and a bare face can be far more reactive than a real one.", "with_the_guest_on_the_face_of_the_wire": {"form": "1.4 Å beyond the outermost plane of the face of MoSi2, with one Si site left empty 1.9 Å away", "r²SCAN": {"site_without_the_guest": {"neighbours": "4 Si at a mean 2.61 Å and 4 Mo at a mean 2.61 Å"}, "guest_off_that_site_A": 1.89, "guest_to_neighbours_A": {"Si": [2.13], "Mo": [2.63, 2.64]}, "largest_move_of_the_host_A": 0.17, "guest_Bader_charge_e": -1.17, "change_in_work_function_eV": 0.3, "segregation_energy_eV": -2.69}, "change_in_work_of_separation_eV_per_guest": {"r²SCAN": -1.1, "PBEsol": -0.62, "RPBE": -1.12}, "at_this_coverage": {"r²SCAN": {"J_m2": -0.17, "percent_of_the_clean_work": -14.1}}, "agreement": "The methods agree on the sign. In r²SCAN, PBEsol and RPBE it lowers the work of separation of the interface. They span 0.50 eV, or 45% of the largest."}, "with_the_guest_on_the_face_of_the_other_material": {"form": "2.5 Å beyond the outermost plane of the face of TiN, with one Si site left empty on the other face", "r²SCAN": {"site_without_the_guest": {"neighbours": "4 Si at a mean 2.61 Å and 4 Mo at a mean 2.61 Å"}, "guest_to_neighbours_A": {"Ti": [2.13]}, "largest_move_of_the_host_A": 0.66, "guest_Bader_charge_e": -0.91, "change_in_work_function_eV": 1.34, "segregation_energy_eV": -1.61}, "change_in_work_of_separation_eV_per_guest": {"r²SCAN": -0.03, "PBEsol": 1.02, "RPBE": -0.03}, "at_this_coverage": {"r²SCAN": {"J_m2": 0.0, "percent_of_the_clean_work": -0.4}}, "agreement": "In PBEsol it raises the work of this parting, which isn't the easiest. In r²SCAN and RPBE the value is within 0.05 eV of zero. They span 1.05 eV, or 103% of the largest."}}, "structure": {"about": "The lowest form at the interface, relaxed in r²SCAN, in Å, from the guest outwards. The interface is normal to z.", "cell": [[9.035, 0.0, 0.0], [-2.291, 11.755, 0.0], [0.0, 0.0, 22.87]], "atoms": "S 0.00 0.00 0.00; Mo 0.01 2.46 -0.20; Ti 0.22 0.13 2.54; Mo 1.13 0.49 -2.25; Mo -2.14 -1.43 0.02; Si -2.28 1.25 -0.10; Si 2.29 1.31 -0.07; Mo 2.22 -1.43 0.00; Si -1.14 -0.79 -2.35; Si 0.08 -2.86 -0.17; N 1.61 -1.38 2.39; N -1.55 -1.46 2.38; Si -1.13 1.87 -2.34; N -1.29 1.48 2.63; Si 1.18 -2.07 -2.31; N 1.75 1.54 2.64; Ti -2.95 0.04 2.44; Ti -0.21 -3.01 2.39; Ti 3.21 0.12 2.22; Ti 0.32 3.07 2.51; Si 1.14 3.15 -2.28; Mo -3.38 0.51 -2.28; Si 3.39 -0.77 -2.26; Mo -1.11 -3.36 -2.32; Si -4.43 -0.17 -0.02; Si -2.25 3.85 0.02; Si 2.29 3.85 0.04; Si 3.42 1.85 -2.27; Si -3.34 -2.08 -2.26; Si 0.03 -0.11 -4.57; Si -2.14 -4.08 -0.07; N 0.12 0.02 4.64; Si 2.29 -4.04 -0.11; Ti -2.70 2.95 2.55; Ti 3.01 -2.88 2.43; Ti -3.17 -2.97 2.21; Si 0.02 5.04 0.02; Ti -1.50 -1.44 4.61; Ti 1.54 -1.43 4.61; Ti -1.28 1.49 4.67; Mo -1.11 4.45 -2.30; Mo -4.51 2.46 -0.03; Si -3.40 3.15 -2.24; Ti 3.30 2.99 2.64; Mo 0.02 2.48 -4.55; Ti 1.71 1.48 4.67; Si 4.50 -2.64 -0.03; Si 2.26 1.18 -4.55; Si -2.26 1.18 -4.57; N 1.35 -4.33 2.63; N -4.31 1.59 2.57; Mo -2.24 -1.42 -4.56; Mo 2.29 -1.42 -4.55; N -1.13 4.44 2.69; Mo 3.44 -3.36 -2.28; Si 0.02 -2.74 -4.57; Mo 0.05 -5.35 -0.18; Si 1.17 -4.71 -2.32; N -1.72 -4.40 2.63; N 4.54 -1.43 2.63; N -0.07 -2.88 4.64; N -2.89 0.03 4.64; N 1.86 4.44 2.65; N 0.29 2.97 4.65; N 3.14 0.03 4.65; Mo 3.39 4.46 -2.28; N -2.71 2.96 4.66; N 2.94 -2.89 4.63; Si -3.37 -4.69 -2.27; N -3.09 -2.89 4.64; Si 1.16 5.77 -2.23; Si -2.24 3.81 -4.54; Si 2.28 3.81 -4.54; Si -4.49 -0.12 -4.56; N 3.31 2.98 4.67; Si -2.22 -4.03 -4.57; Ti 1.32 -4.34 4.66; Si 2.31 -4.03 -4.56; Ti -4.31 1.49 4.70; Ti -1.12 4.45 4.67; Ti -1.65 -4.33 4.67; N -4.12 4.45 2.65; Ti 4.54 -1.43 4.61; N 4.35 -4.46 2.50; Ti 1.86 4.44 4.71; Si -4.51 5.09 0.04; Ti 0.12 0.01 6.80; Si 0.00 5.10 -4.53; Ti -2.58 5.82 2.52; Mo -4.51 2.49 -4.54; Ti 2.73 -5.80 2.51; Mo 1.15 0.52 -6.81; Si -1.12 -0.78 -6.82; Mo 4.57 -5.25 0.01; Si 4.54 -2.73 -4.56; Mo 0.03 -5.33 -4.55; Si -3.38 5.75 -2.28; N -1.30 1.49 6.85; Si -1.11 1.85 -6.82; N -1.49 -1.43 6.85; N 1.53 -1.43 6.85; N 1.72 1.50 6.83; Ti -3.25 -5.86 2.64; Si 1.17 -2.07 -6.82; Ti -2.90 0.02 6.82; Ti -0.08 -2.87 6.85; Ti 0.28 2.99 6.82; N -0.25 -5.82 4.65; Ti 3.12 0.00 6.82; Si 1.13 3.14 -6.81; Mo -3.37 0.52 -6.82; Si 3.40 -0.77 -6.82; Ti -4.12 4.46 4.72; Mo -1.11 -3.37 -6.82; Ti 4.35 -4.35 4.69; Si 3.41 1.84 -6.82; Si -3.36 -2.08 -6.83; Ti -2.67 2.99 6.82; N 2.75 -5.82 4.65; Ti 2.94 -2.88 6.81; Ti -3.08 -2.86 6.82; Ti 3.31 2.97 6.77; N -3.27 -5.84 4.67; Mo -1.12 4.45 -6.79; Si -4.52 5.10 -4.54; N -4.30 1.50 6.82; N 1.34 -4.34 6.85; N -1.12 4.45 6.83; Si -3.40 3.13 -6.81; N -1.67 -4.35 6.83; N 4.54 -1.43 6.81; Mo 3.42 -3.37 -6.82; Mo 4.55 -5.33 -4.54; Si 1.16 -4.70 -6.82; N 1.88 4.46 6.82; Mo 3.40 4.45 -6.80; Si -3.37 -4.69 -6.82; Ti -0.23 -5.84 6.81; Si 1.15 5.77 -6.80; N 0.20 0.07 9.04; Si 0.03 -0.10 -9.07; N -4.13 4.44 6.82; Ti -1.26 1.46 8.97; N 4.34 -4.36 6.81; Ti 1.78 1.59 8.94; N 0.29 2.98 8.82; Ti 1.68 -1.32 9.10; Mo 0.01 2.46 -9.03; Ti -1.63 -1.53 9.10; N 3.18 0.07 8.82; Ti 2.72 -5.84 6.82; Si 2.25 1.20 -9.12; Si -2.27 1.17 -9.12; Si 0.02 -2.76 -9.07; Mo -2.25 -1.44 -9.10; Mo 2.29 -1.41 -9.10; N -0.15 -2.93 9.04; N -2.92 0.08 9.05; Ti -3.27 -5.83 6.76; Si -3.37 5.76 -6.81; N -2.69 2.99 8.85; N -3.14 -2.92 8.82; N 3.30 3.00 8.84; N 2.96 -2.94 9.05; Ti -4.35 1.53 8.89; Ti 1.30 -4.32 8.97; Si -2.27 3.80 -9.03; Si 2.27 3.80 -9.07; Ti 1.90 4.47 8.89; Ti -1.73 -4.44 8.94; Si -4.48 -0.11 -9.13; Si -2.21 -4.05 -9.12; Si 2.32 -4.03 -9.12; Ti -1.12 4.45 9.17; Si 0.02 5.10 -9.03; Mo -4.51 2.46 -9.06; Ti 4.54 -1.43 9.29; Mo 0.03 -5.32 -9.03; Si 4.53 -2.74 -9.13; N -0.25 -5.84 8.82; Ti -4.15 4.43 8.89; Ti 4.39 -4.39 8.89; N 2.73 -5.84 8.85; N -3.25 -5.86 8.84; Si -1.10 -0.80 -11.22; Si -4.52 5.10 -9.07; Mo 1.07 0.53 -11.35; Mo 4.56 -5.31 -9.06; Si 1.14 -2.05 -11.22; Si -1.15 1.96 -11.29; Si 1.12 3.18 -11.34; Si 3.32 -0.68 -11.36; Mo -1.02 -3.39 -11.35; Mo -3.33 0.49 -11.43; Mo -1.12 4.45 -11.09; Si -3.28 -2.17 -11.36; Si 3.41 1.88 -11.40; Si -3.41 3.15 -11.35; Si 1.19 -4.82 -11.29; Mo 3.38 -3.34 -11.43; Mo 3.39 4.45 -11.19; Si 1.16 5.75 -11.35; Si -3.36 -4.73 -11.40; Si -3.36 5.72 -11.34"}, "run_times": ["relaxations with the learned potential PET-MAD, which propose the guest's sites, 3 runs (81 to 204 atoms): 40 to 429 s each on 16 vCPUs (AMD EPYC, Intel Xeon).", "r²SCAN relaxation, 12 runs (81 to 204 atoms): 43 to 1,213 s each on 8 vCPUs (AMD EPYC, AMD EPYC 9755, Intel Xeon).", "r²SCAN single point, with a search for lower electronic states, in the DFT code, 4 runs (81 atoms): 231 to 467 s each on 8 vCPUs (AMD EPYC).", "PBEsol stresses of the perfect crystal, for its lattice, in the DFT code (3 atoms): 20 s on 16 vCPUs (AMD EPYC).", "PBEsol single point, with a search for lower electronic states, in the DFT code, 4 runs (81 atoms): 78 to 196 s each on 8 vCPUs (AMD EPYC).", "RPBE stresses of the perfect crystal, for its lattice, in the DFT code (3 atoms): 19 s on 16 vCPUs (AMD EPYC).", "RPBE single point, with a search for lower electronic states, in the DFT code, 4 runs (81 atoms): 99 to 208 s each on 8 vCPUs (AMD EPYC).", "r²SCAN single point, with a search for lower electronic states, in the DFT code, 8 runs (204 atoms): 1,139 to 3,332 s each on 16 vCPUs (AMD EPYC, AMD EPYC 9755, Intel Xeon).", "PBEsol single point, with a search for lower electronic states, in the DFT code (204 atoms): 666 s on 16 vCPUs (Intel Xeon).", "PBEsol single point, with a search for lower electronic states, in the DFT code, 2 runs (204 atoms): 29 to 38 s each on one H200.", "RPBE single point, with a search for lower electronic states, in the DFT code (204 atoms): 761 s on 16 vCPUs (AMD EPYC).", "RPBE single point, with a search for lower electronic states, in the DFT code, 2 runs (204 atoms): 25 to 37 s each on one H200.", "r²SCAN relaxation (204 atoms): 15 s on one H200.", "r²SCAN relaxation, 4 runs (204 atoms): 237 to 520 s each on 16 vCPUs (AMD EPYC, Intel Xeon).", "r²SCAN single point, with a search for lower electronic states, in the DFT code (204 atoms): 80 s on one H200.", "r²SCAN single point, with a search for lower electronic states, in the DFT code, in which at least one calculation stopped for want of memory, 2 runs: 121 to 151 s each on 16 vCPUs (Intel Xeon).", "r²SCAN single point, with a search for lower electronic states, in the DFT code, 4 runs (204 to 432 atoms): 57 to 84 s each on one H100.", "PBEsol single point, with a search for lower electronic states, in the DFT code, 4 runs (204 to 432 atoms): 21 to 47 s each on one H100.", "RPBE single point, with a search for lower electronic states, in the DFT code, 4 runs (204 to 432 atoms): 19 to 50 s each on one H100.", "rev-vdW-DF2 stresses of the perfect crystal, for its lattice, in the DFT code (3 atoms): 36 s on 16 vCPUs (Intel Xeon).", "rev-vdW-DF2 single point, with a search for lower electronic states, in the DFT code, 2 runs (81 atoms): 99 to 112 s each on 8 vCPUs (AMD EPYC).", "r²SCAN relaxation (432 atoms): 24 s on one H100.", "rev-vdW-DF2 single point, with a search for lower electronic states, in the DFT code, 2 runs (432 atoms): 23 to 34 s each on one H100."]}